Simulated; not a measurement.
{"formula": "K3Zn2FeF9", "space_group": "C2/m", "property": "magnetic ground state among collinear orders", "method": {"name": "r²SCAN+U (U = 2.5 eV on Fe)", "program": "dft", "known_error": "On oxides and halides with a U in our tests, it told rightly whether a magnet has a net moment or is an antiferromagnet in 158 of 184, missed measured ordered moments by 0.3 μB on average, and gave an order to 10 of 11 that really have none. Its competing phases and elements may have used any of our builds. Put on one zero, their energies agreed within 0.13 meV per atom in nine of ten, but about one magnetic run in fifty ended in another state."}, "notes": ["The moments are spins alone, and a site's is that within a sphere whose radius is about 0.4 of its atom's shortest bond.", "In our tests on five chlorides and bromides, the gap in r²SCAN with a U was up to 1.5 eV too narrow. We have tested no fluoride, whose gap may be several eV too narrow.", "With a U, an order of the d orbitals can distort a crystal far more than it really does."], "caution": "Some of these results are doubtful; see the notes after them.", "structure": {"cell": {"a": 10.011, "b": 5.71, "c": 7.083, "beta": 90.01}, "sites": [["K", "2a", 0, 0, 0], ["K", "4i", 0.334, 0, 0.3325], ["Zn", "4i", 0.3335, 0, 0.836], ["Fe", "2c", 0, 0, 0.5], ["F", "2b", 0, 0.5, 0], ["F", "4e", 0.25, 0.25, 0], ["F", "4i", 0.1716, 0, 0.6682], ["F", "8j", 0.0831, 0.249, 0.3281]], "relaxed_in": "r²SCAN+U (U = 2.5 eV on Fe)", "starting_structure": "a calculated one from the Alexandria database"}, "values": {"magnetic_order": "antiferromagnetic", "kind_of_order_is_decided_in_this_method": true, "net_moment_μB_per_formula_unit": 0.0, "site_moments_μB": {"Fe": [3.48, -3.48]}, "list_of_orders": [{"order": "the ground state's order (spins opposed in all of the Fe–Fe pairs at 5.71 Å, half at 5.76 Å and all at 7.08 Å)", "energy_meV_per_magnetic_atom": -1.4}, {"order": "spins opposed in all of the Fe–Fe pairs at 5.71 Å, half at 5.76 Å and none at 7.08 Å", "energy_meV_per_magnetic_atom": -1.3}, {"order": "spins opposed in none of the Fe–Fe pairs at 5.71 Å, all at 5.76 Å and none at 7.08 Å", "energy_meV_per_magnetic_atom": -1.3}, {"order": "spins opposed in none of the Fe–Fe pairs at 5.71 Å, all at 5.76 Å and all at 7.08 Å", "energy_meV_per_magnetic_atom": -1.3}, {"order": "parallel spins", "energy_meV_per_magnetic_atom": 0}]}, "ground_state": {"method": "r²SCAN+U", "program": "dft", "energy_above_hull_meV_per_atom": 2}, "notes_on_the_results": {"notes": ["By their coarse meshes of k-points, the list's energies can be several meV off.", "The crystal's structure is within 0.1 Å of space group P-3m1.", "The crystal's relaxation began in space group P-3m1 with 15 atoms in the primitive cell, and didn't keep that symmetry.", "Spins are opposed in all of the Fe–Fe pairs at 5.71 Å and in half at 5.76 Å. The spins form alternating (111) layers, 4.1 Å apart.", "This is the lowest state found from seven collinear starts. The list's distances and energies, per Fe, are from rougher runs with fewer k-points, on the structure relaxed from parallel spins. With the full k-points, and relaxed only where that promised a gain, this state lies 1.4 meV per Fe below parallel spins. Relaxing this order promised next to no gain, so its structure is the one to which the parallel start relaxed. The list leaves out further states, from 0.0 up.", "The electrons with a U may settle in several states, and this is the lowest that a search found in this cell. The orbitals with a U have less symmetry than the starting structure, and the atoms were free to follow. A run that starts from free atoms' orbitals, with high parallel spins, ends instead in a metal. That lies 56 meV per atom above the lowest state that a search of the orbitals finds, with both on a starting guess that a learned potential had relaxed and DFT hadn't."]}}